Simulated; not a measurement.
{"property": "core-level binding energies and their shifts (XPS)", "surface": "β-Si₃N₄(0001) with 6.0 NH₂ and 6.0 NH per nm²", "species": "GaCl3 (gallium trichloride), adsorbed whole. Its Ga is bonded to 1 N of the surface. It accepts 1 hydrogen bond.", "structure_from": "r²SCAN+rVV10 in our DFT code relaxed it, after a search with a learned potential. It's the lowest structure found in which the adsorbate stays whole, and its reactions, which may lead lower, weren't searched for. In that functional it lies at -2.10 eV from the clean slab and the free adsorbate.", "series": ["Core levels after adsorption of compounds of Ga on β-Si₃N₄(0001) with 6.0 NH₂ and 6.0 NH per nm², changing the ligands", "Core levels after adsorption of the compounds MCl3 on β-Si₃N₄(0001) with 6.0 NH₂ and 6.0 NH per nm², changing the central atom M", "Core levels after adsorption of GaCl3 on the metals, nitrides and oxides that meet in selective deposition, changing the surface"], "slab": "The slab was cut from the bulk crystal, with five atomic planes. Its lowest layers are held at the bulk's places, and their cut bonds are capped with H. Its top was annealed with the learned potential PET-MAD-S 1.6, and r²SCAN+rVV10 then chose among several forms. Here its cell has 45 Si, 69 N, 45 H, Ga and 3 Cl in all, on 1.50 nm², which makes 0.67 of the added species per nm². The crystal's own narrow channels run straight through the slab, to its held back.", "definition": "A binding energy is the energy that takes one electron out of that atom's core shell, with the other electrons relaxed and the nuclei held, as in the main line of an X-ray photoelectron spectrum (XPS). It counts from the clean face's vacuum level, with the substrate's own lines held where they are on the clean face, as spectra are aligned in practice. A measured spectrum counts from the sample's Fermi level, and so lies several eV lower, so it's the distances between the lines here, the substrate's included, that compare with one. A shift is this line less the other, so that a positive one is a higher binding energy. Its initial-state part is the change in the depth of the shell's Kohn–Sham level without a hole, and its final-state part is the rest, which is negative where the hole is better screened. Satellites, multiplets and vibrations are left out.", "method": "Plane-wave PAW DFT in VASP 6.6.1, in r²SCAN, HSE06 and PBEsol, all on that one structure, with a cutoff of 450 eV, real-space projectors, Gaussian smearing of 0.05 eV, the Γ point, and the Coulomb kernel cut off across the vacuum. The PAW files are Si_GW, N_GW, H, Ga_d and Cl_GW. Each energy is the difference of two self-consistent total energies, with and without the hole (ΔSCF). The hole is spherical and has no spin, and the rest of the core is frozen. The runs have no spin. The electron leaves the slab. Our own classical correction turns the thin slab, with a hole in every cell, into a thick solid with one hole. It treats the hole as a charge in a layered dielectric (after Komsa and Pasquarello, Phys. Rev. Lett. 110, 095505, 2013), whose permittivity is the slab's own answer to a field in r²SCAN. With a hole the bands' fillings are held, with few or no empty bands, so VASP's warnings of too few bands and of their order are expected. The energy is minimised until a step gains under 3 meV, or for at most 16 steps (twice, if those still gain over 30), in PBEsol from the ground state's orbitals, and then in each other functional from the last one's. That aims at the state which grows out of the ground state, though where the hole pulls an empty level down, electrons can drift into it. Charges are Bader's, from critic2, and count the hole's own. They're only a rough guide to a shift, since a hole makes its atom's basin swell, and the border between two atoms of one element moves easily. So a species' gain of Bader electrons overstates what the hole draws from the slab, most of all where its atom is bonded to the surface. A bond here is a distance within about 0.4 Å of the sum of two covalent radii.", "scale": "The calculation gives only differences, so each functional is made to match one measured line of each element, which no shift depends on: Ga 2p3/2 at 1116.4 eV from the Fermi level in gallium (as given by the X-Ray Data Booklet), with HSE06 made to match r²SCAN on GaMe3 gas instead; Cl 2p3/2 at 207.39 eV in HCl gas (as given by Beach, 1985); N 1s at 405.52 eV in NH3 gas (as given by Jana and Herbert, 2023); Si 2p3/2 at 107.1 eV in SiH4 gas (our estimate from the 107.3 eV that Ozaki et al., 2016 give for Si 2p, which we take for the doublet's centre). ", "known_errors": "Our lab check was on OH, water and small molecules on oxides, half of them on TiO₂. r²SCAN missed 14 measured shifts between two lines of one element in one sample by 0.30 eV on average, or 11% of their mean size (HSE06 by 0.31 eV and PBEsol by 0.29 eV), and by 1.1 at most, and had the right sign in 14 of the 14 of 0.2 eV or more. It missed 4 distances between lines of unlike elements by 0.34 eV on average, or 0.16% (HSE06 by 0.26 eV and PBEsol by 0.53 eV), and by 0.5 at most. That met our own marks. It had no case like this one, with such a species on this sort of substrate, so these values' errors may be larger. The scale of Ga is set in a metallic crystal, and carries over to other materials less well. On such scales r²SCAN's binding energies of gases were off from measurements by -0.1 to +0.1 eV for Sn, -1.2 to -0.3 eV for Ti, -1.1 to -0.3 eV for Cr, +0.3 to +0.4 eV for Fe and +0.2 to +0.9 eV for Co (at most 0.3%), and no other element was tested. A distance between such a line and another element's has that error too, and shifts between like compounds should be surer. On the molecules by which we chose the PAW files, r²SCAN's shifts differed on average from those of all-electron PySCF, whose whole core relaxes, by 0.04 eV for Ga (2%; 4 molecules; 0.29 eV in the final-state part alone), 0.09 eV for Cl (3%; 7 molecules; 0.03 eV in the final-state part alone), 0.04 eV for N (1%; 8 molecules; 0.02 eV in the final-state part alone) and 0.18 eV for Si (7%; 6 molecules; 0.11 eV in the final-state part alone). In tests on a few insulators and semiconductors, a line moved by 0.03 eV on average and 0.16 at most with the holes twice as far apart, at the same coverage (21 holes, in PBEsol); by 0.03 eV on average and 0.10 at most with a thicker slab (9 holes, in PBEsol); by 0.01 eV on average and 0.08 at most with a finer k-mesh (15 holes, in PBEsol); by 0.03 eV on average and 0.13 at most with a cutoff of 600 eV and exact projectors (9 holes, in r²SCAN). Between our thin slabs of one compound, the distance of the substrate's own lines from each other varies by up to about 0.4 eV (0.7 in SrTiO₃). No shift of a surface species from a free molecule was checked against measurements, and such a one also has the error of the face's vacuum level. The lines are for this coverage, and include the field of the species in the other cells. In three PBEsol tests outside metals, a quarter of the coverage moved a line by 0.14 to 0.37 eV, or 14 to 27% of the species' change to the vacuum level. A line also depends on its structure: bonds 0.02 Å shorter moved one molecule's Hf 4f by 0.22 eV.", "substrate": {"about": "Its own lines are of a hole on one atom near the clean slab's middle, which is only 4 Å under its outermost atoms, moved by their initial-state shifts to the mean of that element's atoms there.", "binding_energy_eV": {"Si 2p3/2": {"r²SCAN": 104.67, "HSE06": 104.68, "PBEsol": 104.55}, "N 1s": {"r²SCAN": 400.42, "HSE06": 400.44, "PBEsol": 400.55}}, "standard_deviation_of_those_atoms'_levels_in_r²SCAN_eV": {"Si": 0.05, "N": 0.1}, "electronic_permittivity_in_the_slab's_middle_in_r²SCAN": 4.0, "change_of_the_vacuum_level_from_the_clean_face's_in_r²SCAN_eV": 1.41}, "lines": [{"line": "Ga 2p3/2", "atom": "Ga1", "which_is": "Ga in GaCl3, bonded to 3 Cl, and to N of the surface", "atoms_like_it_with_itself": 1, "bond_lengths_ang": {"Cl": [2.16, 2.17, 2.17], "surface N": [1.97]}, "height_over_the_clean_face's_outermost_heavy_atom_ang": 1.9, "binding_energy_eV": {"r²SCAN": 1122.46, "HSE06": 1122.52, "PBEsol": 1122.22}, "in_r²SCAN": {"bader_charge_without_and_with_the_hole_e": [1.64, 1.94], "species'_gain_of_bader_electrons_with_the_hole": 0.2, "correction_for_the_hole's_images_already_included_eV": 2.39}}, {"line": "Cl 2p3/2", "atom": "Cl2", "which_is": "Cl in GaCl3, bonded to Ga", "atoms_like_it_with_itself": 3, "bond_lengths_ang": {"Ga": [2.17]}, "hydrogen_bonds": ["accepted from N, 2.60 Å from the H"], "height_over_the_clean_face's_outermost_heavy_atom_ang": 2.5, "binding_energy_eV": {"r²SCAN": 203.07, "HSE06": 203.04, "PBEsol": 203.07}, "in_r²SCAN": {"bader_charge_without_and_with_the_hole_e": [-0.62, 0.1], "species'_gain_of_bader_electrons_with_the_hole": 0.13, "range_of_the_like_atoms'_initial-state_shifts_from_this_one_eV": [-0.1, 0.09], "correction_for_the_hole's_images_already_included_eV": 2.44}}, {"line": "N 1s", "atom": "N3", "which_is": "surface N bonded to 2 H and Si, and to Ga of the species", "atoms_like_it_with_itself": 1, "bond_lengths_ang": {"H": [1.03, 1.04], "Si": [1.8], "species Ga": [1.97]}, "hydrogen_bonds": ["donated to N, 2.32 Å from the H", "donated to N, 1.84 Å from the H"], "height_over_the_clean_face's_outermost_heavy_atom_ang": -0.1, "binding_energy_eV": {"r²SCAN": 403.05, "HSE06": 403.12, "PBEsol": 403.01}, "shifts": [{"from": "the substrate's own line", "eV": {"r²SCAN": 2.63, "HSE06": 2.68, "PBEsol": 2.46}, "initial-state_part_in_r²SCAN_eV": 2.13, "final-state_part_in_r²SCAN_eV": 0.5}], "in_r²SCAN": {"bader_charge_without_and_with_the_hole_e": [-1.63, -1.46], "correction_for_the_hole's_images_already_included_eV": 2.15}}], "agreement_of_the_functionals": {"shifts_whose_sign_they_agree_on": 1, "shifts_whose_sign_they_disagree_on": 0, "their_mean_span": "0.22 eV, or 8% of the shifts' mean size"}, "clean_face's_top_atoms'_binding_energies_in_r²SCAN_eV": ["N bonded to 2 H and Si, 0.0 Å deep: 402.16", "N bonded to H and 2 Si, 1.5 Å deep: 400.95", "N bonded to 3 Si, 1.2 Å deep: 400.59", "N bonded to 3 Si, 2.9 Å deep: 400.64"], "structure": {"about": "In Å, with z along the outward normal. The atoms with lines are numbered, and the rest of the species and the slab's nearest atoms follow.", "cell_ang": [[13.158, 0.0, 0.0], [-6.579, 11.395, 0.0], [0.0, 0.0, 22.0]], "atoms": ["Ga1 0.00 0.00 0.00", "Cl2 0.08 -2.08 0.63", "N3 -0.32 -0.11 -1.94", "Cl -1.79 1.01 0.72", "Cl 1.82 1.09 0.41", "H -0.83 -1.00 -2.03", "H -1.03 0.60 -2.19", "Si 0.82 -0.13 -3.34", "H 1.62 -3.37 -1.01", "H 3.41 -0.46 -1.04", "H 1.49 2.80 -1.63", "N -2.40 0.97 -3.37", "H -2.93 0.35 -2.75", "N 1.83 -1.48 -3.13", "N -0.16 -0.06 -4.76", "N 1.78 1.26 -3.34", "H -2.97 3.07 -1.02", "H -1.06 -2.99 -2.52", "N -0.52 -2.86 -3.37", "H 2.53 1.22 -2.65", "Si -1.88 0.11 -4.76", "H -4.72 0.48 -1.05", "N 3.97 -0.35 -1.88", "N 1.72 -3.90 -1.87", "N 1.77 3.74 -1.87", "H 1.82 4.31 -1.03", "Si 1.18 -3.08 -3.27"]}, "run_times": ["the ground state of a slab in VASP, in PBEsol and then r²SCAN and then HSE06, with its answer to a field (163 atoms): 1,411 s on 16 vCPUs (Intel Xeon).", "a core hole of a slab in VASP, in PBEsol and then r²SCAN and then HSE06, 3 runs (163 atoms): 814 to 1,429 s each on 16 vCPUs (AMD EPYC, Intel Xeon)."]}